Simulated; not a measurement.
{"formula": "CaAu5Zn2", "space_group": "Immm", "property": "electric field gradients and quadrupole couplings", "method": {"name": "r²SCAN", "program": "dft", "known_error": "These runs use's own PAW data, which differ from the ground state's."}, "notes": ["The gradients are for atoms at rest. Vzz is the tensor's principal value of largest size. A coupling is the size of eQVzz/h, for the isotope's tabulated quadrupole moment Q (Stone, IAEA, INDC(NDS)-0833, 2021). A site's number counts its element's sites in the structure's order.", "Spin–orbit coupling is left out, which can move the gradients at and beside Au. In our tests it moved some heavy elements' by next to nothing, and Bi's in Bi₂Se₃ by over half."], "caution": "Some of these results are doubtful; see the notes after them.", "structure": {"cell": {"a": 3.977, "b": 7.272, "c": 10.691}, "sites": [["Ca", "2a", 0, 0, 0], ["Au", "2d", 0.5, 0, 0.5], ["Au", "8l", 0, 0.2069, 0.3636], ["Zn", "4j", 0.5, 0, 0.2564]], "relaxed_in": "r²SCAN", "starting_structure": "a calculated one from the Alexandria database"}, "values": {"sites": {"Ca": {"Vzz_1e21_V_per_m2": -1.67, "asymmetry": 0.94, "isotope": "43Ca", "quadrupole_coupling_size_MHz": 1.65, "highest_NQR_line_MHz": 0.32}, "Au1": {"Vzz_1e21_V_per_m2": 3.75, "asymmetry": 0.58, "Vzz_axis": "along b", "isotope": "197Au", "quadrupole_coupling_size_MHz": 49.5, "highest_NQR_line_MHz": 26.1}, "Au2": {"Vzz_1e21_V_per_m2": -10.4, "asymmetry": 0.01, "Vzz_axis": "towards a neighbouring Zn", "isotope": "197Au", "quadrupole_coupling_size_MHz": 137, "highest_NQR_line_MHz": 68.7}, "Zn": {"Vzz_1e21_V_per_m2": 5.55, "asymmetry": 0.28, "isotope": "67Zn", "quadrupole_coupling_size_MHz": 16.4, "highest_NQR_line_MHz": 4.84}}}, "ground_state": {"method": "r²SCAN", "program": "dft", "energy_above_hull_meV_per_atom": 100, "magnetic_order": "none"}, "notes_on_the_results": {"notes": ["By Löwdin's projections in the DFT code, Au1's d orbitals hold 9.77 electrons, and dxy + dx²−y² − (dxz + dyz)/2 − dz² is −0.04, with z along the axis of Vzz; Au2's d orbitals hold 9.78 electrons, and dxy + dx²−y² − (dxz + dyz)/2 − dz² is +0.02, with z along the axis of Vzz. These counts move charge from anions to cations, so they compare only between sites with like neighbours, and to about 0.03 electron. A positive imbalance makes Vzz more positive, but uneven p orbitals, which aren't counted, often outweigh it.", "The gradient at Au1 and Au2 is less sure than the known error says. Those of linear gold(I) were 11 to 38% too small, and those of square-planar gold(III) up to 1.9 mm/s off, most of all where the measured one is near zero.", "At Ca and Zn, a coarser mesh of k-points may change the gradient by up to a quarter, or by 0.04 × 10²¹ V/m² where it is small.", "Where the asymmetry is near 1, Vzz's sign and axis say little."]}, "run_times": {"this_property": ["r²SCAN single point with electric field gradients (8 atoms, 2,700 k-points): 55 s on 4 vCPUs (Intel Xeon).", "r²SCAN single point with electric field gradients on a coarser k-mesh as a check (8 atoms, 1,296 k-points): 1.9 min on 4 vCPUs (Intel Xeon).", "r²SCAN single point (8 atoms, 540 k-points): 63 s on 4 vCPUs (Intel Xeon).", "Together these used 16 vCPU-minutes."]}}